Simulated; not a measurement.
{"formula": "Rb3AmO4", "space_group": "P2/c", "property": "orbital make-up of the electronic states", "method": {"name": "r²SCAN, with Löwdin's projections of the states", "program": "our DFT code", "known_error": "In our tests on 61 crystals, our DFT code and VASP agreed within 0.05 eV on a centre and 1 point on a share nine times in ten, but another choice of orbitals often changes a share by 10 to 60% of itself, and typically moves a centre by 0.1 eV, or by 0.3 for an early metal's d and 0.7 for a metal's p."}, "notes": ["Our DFT code projects the states on free atoms' orbitals, made orthogonal by Löwdin's method, and our own script averages over energy, so counts and shares are approximate.", "A shell's centre is the mean energy of the middle 80% of its filled states, over all its element's atoms, and its marks are the means around their 10% and 90% points. Its count includes its share of the bonds, so a formally empty shell has one too.", "What a shell has below the lowest energy that is counted, as in the 2s bands of N, O and F, is left out, so its count can be short.", "Energies are from the valence-band top, and states are counted down to −12 eV, or −17 for Rb 4p. A shell may have gaps between its marks, so its centre is a mean and needn't be a level. Weight in a distant band can pull a mark far out, and the centre too.", "In reality the 5f states of Am are much changed by spin–orbit coupling and by correlation, which are left out, so their figures are only a rough guide.", "The shares of the highest filled and the lowest empty state are means over any states that are degenerate with them. Those within 0.3 eV can differ, since a flatter band nearby can outweigh that state.", "The rest of the states lies in shells that aren't named, such as most elements' outer s, or in no orbital, as between the atoms. Most metals' empty p shells aren't projected on, so their neighbours' counts and shares take in part of that weight.", "The d shell of Am is wide enough to take in part of the neighbours' states, so its weight in the filled states can be too high.", "These states are calculated without spin–orbit coupling, which would split Rb 4p.", "The remaining notes are on the crystal's structure and ground state.", "Nearly all the compounds of Am from which the hull is built are copies of like elements' compounds, so a missing competing phase is likelier than usual.", "A partly filled 5f shell has several states in r²SCAN, and a calculation can end in one that is up to 0.1 eV per atom above the lowest, with another gap and another ranking of the magnetic orders. In our tests against measurement, r²SCAN bound trivalent americium too weakly, by about 0.8 eV for each Am atom, and tetravalent by 0.4. So it can make americium divalent where it really isn't.", "r²SCAN puts the filled 5f levels of americium too high and the empty ones too low, so the real gap may be much wider than r²SCAN's, as it was by 1.5 to 2 eV in our tests of three dioxides.", "r²SCAN can choose the wrong magnetic order, or give one to a crystal that really has none."], "caution": "The crystal's structure or ground state is in some doubt; see the notes after the results.", "values": {"filled_shells": {"Rb 4p": {"electrons_per_atom": 5.9, "centre_eV": -10.71, "lower_mark_eV": -11.7, "upper_mark_eV": -10.0}, "Am 6d": {"electrons_per_atom": 1.5, "centre_eV": -2.92, "lower_mark_eV": -5.3, "upper_mark_eV": -1.9}, "Am 5f": {"electrons_per_atom": 5.8, "centre_eV": -1.36, "lower_mark_eV": -2.7, "upper_mark_eV": -0.2}, "O 2p": {"electrons_per_atom": 4.9, "centre_eV": -2.15, "lower_mark_eV": -3.3, "upper_mark_eV": -1.0}}, "shares_within_0.3_eV_of_the_valence_band_top_percent": {"Am 5f": 55, "O 2p": 41, "Am 6d": 1, "the rest": 4}, "shares_within_0.3_eV_of_the_conduction_band_bottom_percent": {"Am 5f": 67, "O 2p": 27, "Am 6d": 2, "the rest": 5}, "shares_of_the_highest_filled_state_percent": {"Am 5f": 48, "O 2p": 48, "the rest": 3}, "shares_of_the_lowest_empty_state_percent": {"Am 5f": 72, "O 2p": 22, "Am 6d": 1, "the rest": 4}, "other_spins_edge_below_the_valence_band_top_eV": 1.01, "other_spins_edge_above_the_conduction_band_bottom_eV": 2.24, "top_and_bottom_have_opposite_spins": false}, "structure": {"cell": {"a": 6.822, "b": 7.771, "c": 6.289, "beta": 108.42}, "sites": [["Rb", "2e", 0, 0.1166, 0.25], ["Rb", "2e", 0, 0.6372, 0.25], ["Rb", "2f", 0.5, 0.3886, 0.25], ["Am", "2f", 0.5, 0.8935, 0.25], ["O", "4g", 0.302, 0.2942, 0.5732], ["O", "4g", 0.3273, 0.0864, 0.0089]], "relaxed_in": "r²SCAN", "starting_structure": "a guess, made by putting other elements into another crystal's structure, with its cell estimated from like compounds, by learned potentials and a fit to DFT's volumes"}, "ground_state": {"method": "r²SCAN", "program": "our DFT code", "energy_above_hull_meV_per_atom": 0, "magnetic_order": "ferromagnetic", "kind_of_order_is_decided_in_this_method": false}, "notes_on_the_results": {"notes": ["The highest energy at which Rb 4p holds most of the states is −9.83 eV, and the next band begins 6.20 eV above that.", "The remaining notes are on the crystal's structure and ground state.", "The ground state's moments on americium are the spins alone, without the orbital moments that spin–orbit coupling brings. The real moments on americium, and their order, may be quite different, or they may vanish.", "The magnetic order is undecided, since the lowest states are too close to rank with confidence."]}, "run_times": {"this_property": ["Our DFT code, r²SCAN single point with density of states (16 atoms, 100 k-points, 630-point k-mesh for the density of states, spin-polarised): 1.9 min on 16 vCPUs (Intel Xeon)."]}}